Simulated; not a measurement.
{"formula": "La2GaAlO6", "space_group": "C2/m", "property": "electronic permittivity and Born charges", "method": {"name": "HSE06 perturbation theory, with the ions held, on the structure from r²SCAN", "program": "dft", "known_error": "In our tests of HSE06 on 19 crystals without moments, the electronic permittivity was typically 2% from the measured one, and at worst 35% too low."}, "notes": ["The indices and the reflectance, at normal incidence, hold well below the gap and above the vibrations, and the polarisability is by Clausius and Mossotti's relation. A single permittivity is a mean over directions, and the single index and the reflectance follow from the mean electronic permittivity. The principal indices are listed lowest first, and the birefringence is their spread.", "Tensors have x along a and y in the plane of a and b, and a Born tensor is that of the atom at its site's listed position, with a row for each direction of the field. An element's sites are numbered in the structure's order.", "The structure's stability wasn't tested in HSE06.", "The remaining notes are on the crystal's structure and ground state.", "The gap in r²SCAN is typically 20 to 30% too narrow, by our tests."], "structure": {"cell": {"a": 9.402, "b": 5.424, "c": 5.46, "beta": 125.44}, "sites": [["La", "4i", 0.2499, 0, 0.747], ["Ga", "2a", 0, 0, 0], ["Al", "2d", 0, 0.5, 0.5], ["O", "4i", 0.2546, 0, 0.1967], ["O", "8j", 0.0304, 0.2542, 0.2853]], "relaxed_in": "r²SCAN", "starting_structure": "a calculated one from the Alexandria database"}, "values": {"electronic_permittivity": 4.25, "refractive_index": 2.06, "principal_refractive_indices": [2.048, 2.059, 2.081], "birefringence": 0.033, "reflectance_below_the_gap": 0.12, "electronic_polarisability_Å3_per_formula_unit": 14.1, "electronic_permittivity_tensor": [[4.24, 0, -0.06], [0, 4.24, 0], [-0.06, 0, 4.29]], "born_charges_e": [{"site": "La", "mean": 4.3, "tensor": [[4.25, 0, -0.21], [0, 4.27, 0], [-0.15, 0, 4.38]]}, {"site": "Ga", "mean": 3.18, "tensor": [[3.18, 0, 0.19], [0, 3.13, 0], [-0.18, 0, 3.24]]}, {"site": "Al", "mean": 3.12, "tensor": [[3.16, 0, -0.12], [0, 3.08, 0], [0.09, 0, 3.11]]}, {"site": "O1", "mean": -2.48, "tensor": [[-2.57, 0, -0.02], [0, -2.29, 0], [-0.01, 0, -2.57]]}, {"site": "O2", "mean": -2.49, "tensor": [[-2.43, 0.04, 0.1], [0.04, -2.54, -0.05], [0.11, -0.06, -2.49]]}]}, "ground_state": {"method": "r²SCAN", "program": "dft", "energy_above_hull_meV_per_atom": 4, "magnetic_order": "none"}, "notes_on_the_results": {"notes": ["The remaining notes are on the crystal's structure and ground state.", "The crystal's relaxation began in space group P2_1/c with 20 atoms in the primitive cell, and ended within 0.03 Å of the higher symmetry of space group C2/m."]}, "run_times": {"this_property": ["HSE06 single point (10 atoms, 3×3×3 k-mesh): 7 s on 16 vCPUs (AMD EPYC).", "HSE06 DFPT permittivity and Born charges with their ground state (10 atoms, 3×3×3 k-mesh, further k-points of its own for the field's response): 28 s on 16 vCPUs (AMD EPYC).", "Together these used 9.3 vCPU-minutes."]}}